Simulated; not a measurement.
{"formula": "ZrCrAl5", "space_group": "P4/mmm", "property": "electric field gradients and quadrupole couplings", "method": {"name": "r²SCAN", "program": "dft", "known_error": "In our tests on 74 crystals, none a known magnet or with a U, 83 quadrupole couplings lay typically 10% from the measured ones, but small ones can be far off, and in four salts with nearly degenerate d orbitals Fe's Mössbauer splittings were mostly 1.6 to 3 times too large."}, "notes": ["The gradients are for atoms at rest. Vzz is the tensor's principal value of largest size. A coupling is the size of eQVzz/h, for the isotope's tabulated quadrupole moment Q (Stone, IAEA, INDC(NDS)-0833, 2021). A site's number counts its element's sites in the structure's order.", "The gradients are those of the magnetic state, whose order, uneven filling of the orbitals or slight distortion can give a site a gradient or an asymmetry that the structure's symmetry forbids. Where it makes a site's atoms differ, the largest is given. An NQR line leaves out the hyperfine field of that order, which would split it.", "The remaining notes are on the crystal's structure and ground state.", "r²SCAN puts the magnetic metals Cr, Fe and Co too low in energy beside many of their compounds, so one that has been made can seem unstable, most of all where that element is among its competing phases.", "r²SCAN can give a metal moments that are too large, or that the real one lacks, and can choose the wrong order."], "caution": "Some of these results are doubtful; see the notes after them.", "values": {"sites": {"Zr": {"Vzz_1e21_V_per_m2": -4.23, "asymmetry": 0.0, "isotope": "91Zr", "quadrupole_coupling_size_MHz": 18.0, "highest_NQR_line_MHz": 5.41}, "Cr": {"Vzz_1e21_V_per_m2": -0.61, "asymmetry": 0.0, "isotope": "53Cr", "quadrupole_coupling_size_MHz": 2.22, "highest_NQR_line_MHz": 1.11}, "Al1": {"Vzz_1e21_V_per_m2": 1.95, "asymmetry": 0.0, "Vzz_axis": "along c", "isotope": "27Al", "quadrupole_coupling_size_MHz": 6.91, "highest_NQR_line_MHz": 2.07}, "Al2": {"Vzz_1e21_V_per_m2": 3.49, "asymmetry": 0.6, "Vzz_axis": "at right angles to c", "isotope": "27Al", "quadrupole_coupling_size_MHz": 12.4, "highest_NQR_line_MHz": 3.5}}}, "structure": {"cell": {"a": 4.192, "c": 6.852}, "sites": [["Zr", "1a", 0, 0, 0], ["Cr", "1b", 0, 0, 0.5], ["Al", "1c", 0.5, 0.5, 0], ["Al", "4i", 0, 0.5, 0.2956]], "relaxed_in": "r²SCAN", "starting_structure": "a guess, made by putting other elements into a known structure and scaling its cell"}, "ground_state": {"method": "r²SCAN", "program": "dft", "energy_above_hull_meV_per_atom": 122, "magnetic_order": "ferromagnetic"}, "notes_on_the_results": {"notes": ["By Löwdin's projections, Al1's p orbital along the axis of Vzz holds 0.66 electrons, and the two across it 0.77 each on average; Al2's p orbital along the axis of Vzz holds 0.59 electrons, and the two across it 0.79 each on average. These counts move charge from anions to cations, so they compare only between sites with like neighbours, and to about 0.03 electron. In our tests such counts followed large changes of a gradient, but not always those of about 10%.", "At Zr and Cr, a coarser mesh of k-points may change the gradient by up to a quarter, or by 0.04 × 10²¹ V/m² where it is small."]}, "run_times": {"this_property": ["r²SCAN single point with electric field gradients, 2 runs (7 atoms, spin-polarised): 16 s (1,536 k-points) and 33 s (3,136 k-points) on 16 vCPUs (AMD EPYC).", "r²SCAN single point (7 atoms, 720 k-points, spin-polarised): 32 s on 4 vCPUs (AMD EPYC).", "Together these used 15 vCPU-minutes."]}}